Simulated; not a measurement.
{"material": "amorphous As₃₈S₆₂", "nominal_atomic_percent": {"As": 38.0, "S": 62.0}, "how_its_cells_were_made": "A learned potential (a NEP) cooled 6 melts of about 100 atoms (starting temperature 1200 K) at 0.7 K/ps, under 0.3 GPa, and another, PET-MAD, annealed them. VASP, in r²SCAN+rVV10 without spin, then relaxed each glass's atoms and volume at 0 K. The melts were cooled under a load, which was chosen to bring six trial glasses near their measured densities. So fast a quench leaves more disorder than a real glass has, and the composition may really crystallise or unmix.", "cell": "Number 2 of 6. One cell's values scatter about the glass's.", "atoms_in_the_cell": {"As": 38, "S": 62}, "structure": {"method": "A learned potential's quench, last relaxed in r²SCAN+rVV10 by our DFT code.", "cubic_cell_side_angstrom": 13.782, "positions_angstrom": {"As": [[4.72, 5.59, 7.48], [1.27, 4.74, 7.29], [7.82, 8.01, 2.38], [8.44, 5.42, 0.14], [5.45, 3.42, 3.48], [8.09, 2.16, 8.58], [7.59, 1.41, 1.65], [2.03, 0.21, 6.98], [8.58, 10.72, 4.71], [5.62, 3.74, 10.7], [9.35, 10.86, 12.13], [12.91, 1.54, 5.99], [6.2, 0.39, 4.9], [11.84, 10.2, 6.1], [4.36, 12.0, 10.01], [11.33, 10.97, 2.7], [6.14, 7.97, 13.41], [1.93, 3.6, 4.4], [13.33, 2.59, 11.87], [1.1, 6.28, 1.28], [13.2, 13.36, 8.77], [6.68, 10.72, 7.6], [4.34, 8.8, 10.65], [3.66, 11.78, 0.54], [1.95, 6.34, 11.59], [11.86, 3.98, 4.41], [10.07, 2.52, 13.15], [1.01, 9.49, 2.54], [11.73, 12.53, 13.28], [3.66, 8.02, 3.53], [12.47, 8.47, 11.02], [9.16, 4.76, 6.5], [1.47, 0.12, 13.76], [10.84, 4.14, 9.78], [4.48, 11.55, 3.98], [7.27, 7.68, 6.06], [0.42, 8.67, 8.33], [9.91, 9.87, 8.94]], "S": [[2.77, 12.1, 2.72], [6.28, 12.53, 8.91], [13.02, 10.92, 4.24], [2.34, 8.59, 11.76], [7.64, 6.72, 12.23], [9.87, 12.34, 3.77], [9.51, 2.66, 1.55], [7.71, 9.27, 9.07], [1.6, 11.64, 13.37], [1.95, 9.11, 4.57], [5.77, 5.63, 9.5], [3.75, 10.14, 8.88], [2.79, 3.22, 6.56], [2.98, 8.69, 1.47], [10.37, 4.8, 12.82], [4.12, 12.19, 5.94], [13.04, 10.17, 9.62], [8.5, 11.81, 6.73], [3.16, 3.59, 12.76], [7.87, 1.6, 3.9], [0.22, 4.23, 1.94], [3.4, 3.22, 10.74], [1.06, 5.57, 5.16], [7.42, 9.53, 0.64], [11.36, 10.27, 13.08], [2.69, 6.22, 8.27], [0.84, 0.41, 5.04], [5.26, 7.75, 7.15], [10.24, 8.28, 10.56], [9.47, 12.83, 13.34], [9.74, 4.89, 4.36], [5.95, 1.97, 9.28], [3.61, 5.58, 13.04], [12.75, 8.22, 6.59], [6.93, 6.09, 4.64], [4.37, 1.54, 4.2], [3.53, 4.57, 3.05], [6.08, 6.75, 1.59], [9.57, 6.87, 1.48], [11.57, 1.74, 4.16], [6.29, 12.61, 3.21], [9.98, 11.8, 10.14], [13.43, 6.9, 9.54], [5.12, 10.66, 11.73], [12.37, 12.7, 1.66], [7.38, 3.47, 6.8], [12.0, 4.58, 2.23], [3.75, 0.17, 13.64], [0.72, 1.42, 8.45], [0.91, 0.74, 11.64], [11.73, 13.7, 7.03], [10.86, 3.68, 7.48], [0.15, 6.25, 12.97], [13.41, 7.63, 2.29], [12.2, 1.94, 13.72], [5.91, 2.9, 1.3], [11.66, 2.06, 10.33], [10.17, 9.11, 5.01], [8.82, 6.65, 7.56], [5.37, 9.52, 3.82], [1.01, 12.07, 7.78], [8.66, 3.69, 10.15]]}}, "density": {"method": "The volume that VASP's r²SCAN+rVV10 gave after the learned potential's quench.", "known_error": "It was about 4% under the measured density in 32 chalcogenide glasses and films.", "g_per_cm3": 3.07}, "thermal_conductivity": {"method": "Calculated by the harmonic theory of Allen and Feldman, in r²SCAN+rVV10 without spin, by our plane-wave PAW DFT code. That relaxed the cell's atoms again at its volume, to 0.003 eV/Å, and found its force constants by perturbation theory, at 300 eV and Γ. They were interpolated to 4×4×4 wavevectors, with the long-ranged forces of the Born charges. A mode's diffusivity sums its couplings to the others by the heat flux, and we gave that sum's delta function a Gaussian's standard deviation of 0.57 meV, which is four spacings of the lower half of the modes. The modes have Bose–Einstein statistics, and the structure is frozen at every temperature. Anharmonicity, the long free paths of sound waves, any electrons' heat and a film's interfaces are left out.", "known_error": "It usually reads low, and it failed its check on changes. For about 35 chalcogenide glasses and films at room temperature, it gave a median of about 0.75 of the measured value, and 0.6 to 1.15 for eight in ten. Most bulk selenides read about 0.7, as did Ge₂Sb₂Te₅, the best-measured film, while one laboratory's films and two Te-rich glasses mostly read high. It followed the changes among bulk Ge–Ga–Se glasses, but among like tellurides it did worse than assuming none. Other temperatures are unchecked, and many such glasses soften or crystallise below 600 K.", "at_300_k_w_per_m_k": 0.186, "along_x_y_and_z_at_300_k_w_per_m_k": [0.203, 0.157, 0.199], "by_temperature_w_per_m_k": {"100 K": 0.147, "150 K": 0.166, "200 K": 0.177, "250 K": 0.183, "300 K": 0.186, "400 K": 0.19, "500 K": 0.192, "600 K": 0.194}}, "dielectric_response": {"method": "Perturbation theory in r²SCAN+rVV10 by our DFT code, on one shifted k-point, with the ions' part from the harmonic modes at Γ. One soft mode can dominate that part in a cell.", "known_error": "These weren't checked against measurements, and defect levels in a quenched cell's gap can inflate them. In 99 chalcogenide cells the electronic constant was a median 6% above that of a method in VASP, and the static one 9%.", "electronic_dielectric_constant": 6.27, "static_dielectric_constant": 9.77, "mean_born_charges_e": {"As": 2.11, "S": -1.29}}, "run_times": ["r²SCAN+rVV10 relaxation, perturbation theory with a field and Allen–Feldman sums in our DFT code (100 atoms): 723 s on 16 vCPUs (AMD EPYC)."]}